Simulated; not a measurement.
{"formula": "C10H10N4", "space_group": "P2_12_12", "property": "spin–orbit splittings at the band edges", "method": {"name": "r²SCAN with spin–orbit coupling", "program": "dft", "known_error": "In our tests on 11 semiconductors with no atom heavier than tellurium, r²SCAN's split-off energies were typically 5% under the measured ones (in Carrier and Wei, arXiv:cond-mat/0403409), while its gaps are usually too narrow, and its spin splittings have had only one test against measurement (Sakano et al., arXiv:1205.3005)."}, "notes": ["The bands, and so the gap, were made self-consistent with spin–orbit coupling, with no atom moved.", "Coordinates of k are in the reciprocal axes of the conventional cell.", "The remaining notes are on the crystal's structure and ground state.", "In a crystal of molecules, the gap in r²SCAN+rVV10 was typically 35 to 45% narrower than by G₀W₀ in our tests."], "values": {"r²SCAN_gap_without_the_coupling_eV": 2.7, "r²SCAN_gap_with_the_coupling_eV": 2.7, "valence_top_at": "Γ", "conduction_bottom_at": "zone-boundary point k = (0, 0, 0.5)", "valence_spin_splitting_meV": 0, "valence_spin_splitting_coefficient_α_eV_Å": "under 0.05", "conduction_spin_splitting_meV": 0, "conduction_spin_splitting_coefficient_α_eV_Å": "under 0.05"}, "structure": {"cell": {"a": 6.862, "b": 16.7, "c": 3.654}, "sites": [["C", "4c", 0.0143, 0.0441, 0.277], ["C", "4c", 0.0802, 0.8213, 0.192], ["C", "4c", 0.1313, 0.9019, 0.1673], ["C", "4c", 0.1724, 0.4238, 0.9769], ["C", "4c", 0.218, 0.1481, 0.4094], ["H", "4c", 0.073, 0.4398, 0.7556], ["H", "4c", 0.1115, 0.3725, 0.1228], ["H", "4c", 0.185, 0.7765, 0.1035], ["H", "4c", 0.1398, 0.6681, 0.4953], ["H", "4c", 0.1793, 0.4752, 0.1608], ["N", "4c", 0.0911, 0.2049, 0.3154], ["N", "4c", 0.1891, 0.0697, 0.3936]], "relaxed_in": "r²SCAN+rVV10", "starting_structure": "a measured one from the Crystallography Open Database"}, "ground_state": {"method": "r²SCAN+rVV10", "program": "dft", "energy_above_hull_meV_per_atom": 205, "magnetic_order": "none"}, "notes_on_the_results": {"notes": ["Without the coupling, neither edge is a threefold level that lies clear of the other bands, so no split-off energy is given.", "Spins at the valence edge: the band's two branches lie within 1 meV of each other. Near Γ they have no splitting that is linear in k, or one with a coefficient under 0.05 eV Å.", "Spins at the conduction edge: the band's two branches lie within 1 meV of each other. Near the zone-boundary point k = (0, 0, 0.5) they have no splitting that is linear in k, or one with a coefficient under 0.05 eV Å.", "The remaining notes are on the crystal's structure and ground state.", "Its volume ends 9% smaller and its cell's c ends 6% shorter than in the measured structure from which it began. The calculation leaves out thermal and zero-point expansion."]}, "run_times": {"this_property": ["r²SCAN single point (48 atoms, 24 k-points): 32 s on 4 vCPUs (Intel Xeon).", "r²SCAN single point (48 atoms, 100 k-points): 18 s on 16 vCPUs (Intel Xeon).", "r²SCAN single point with band energies, 3 runs (48 atoms, 24 k-points): from 10 s (bands at 7 k-points) to 21 s (bands at 57 k-points) on 16 vCPUs (Intel Xeon), summing to 45 s.", "r²SCAN+SOC single point with band energies (48 atoms, 24 k-points, with a search for the band edges over many further k-points): 94 s on 16 vCPUs (Intel Xeon).", "Together these used 44 vCPU-minutes."]}}